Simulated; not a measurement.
{"formula": "LiNbO3", "space_group": "P4mm", "property": "band gap", "method": {"name": "HSE06, without phonons or spin–orbit coupling, but for the values that name the coupling", "program": "dft", "known_error": "In our tests on 25 oxides of early transition metals to which it gave 2 to 4 eV, HSE06 missed the measured gap, mostly an edge of absorption, by 0.4 eV on average, and was usually too wide."}, "values": {"band_gap_eV": 3.44, "gap_type": "indirect", "valence_top_at": "R", "conduction_bottom_at": "Γ", "least_direct_gap_eV": 4.15, "least_direct_gap_at": "Z", "band_gap_with_spin_orbit_eV": 3.44}, "measured": ["Measured on LiNbO3 (R3c): band gap 4.0 eV (approximate).", "Measured on LiNbO3 (R3c): band gap 3.97 eV (optical absorption edge).", "Measured on LiNbO3 (R3c): band gap 3.76 eV (powder, diffuse reflectance).", "Measured on LiNbO3 (R3c): smallest direct gap 3.9 eV (single crystal, 298 K, direct transition).", "Measured on LiNbO3 (R3c): smallest direct gap 4.12 eV (optical absorption)."], "structure": {"cell": {"a": 3.896, "c": 4.136}, "sites": [["Li", "1a", 0, 0, 0], ["Nb", "1b", 0.5, 0.5, 0.2697], ["O", "1b", 0.5, 0.5, 0.6995], ["O", "2c", 0.5, 0, 0.1786]], "relaxed_in": "r²SCAN", "starting_structure": "a calculated one from the Open Quantum Materials Database"}, "ground_state": {"method": "r²SCAN", "program": "dft", "energy_above_hull_meV_per_atom": 86, "band_gap_eV": 2.44, "magnetic_order": "none"}, "notes_on_the_results": {"notes": ["Spin–orbit coupling doesn't change the gap in r²SCAN on this structure, and so is taken not to change HSE06's.", "The remaining notes are on the crystal's structure and ground state.", "The crystal lies 86 meV per atom above another structure of this formula, a measured one (COD 2101175) in space group R3c."]}, "run_times": {"this_property": ["HSE06 single point with band energies (5 atoms, 128 k-points, bands at 3 k-points): 6 s on 16 vCPUs (AMD EPYC).", "r²SCAN+SOC single point with band energies (5 atoms, 128 k-points, with a search for the band edges over many further k-points): 13 s on 4 vCPUs (Intel Xeon).", "Together these used 2.5 vCPU-minutes.", "Of these, the runs added for a study of the band edges with spin–orbit coupling (methods run: r²SCAN+SOC) used 52 vCPU-seconds.", "A calculation may also rest on runs that weren't added for it."]}}